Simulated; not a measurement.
{"formula": "BiRhF6", "space_group": "R-3", "property": "dielectric response", "method": {"name": "r²SCAN perturbation theory, at 0 K", "program": "dft", "known_error": "In our tests of r²SCAN on salts of Pb or Bi, without spin–orbit coupling, the static permittivity was typically 17% from the measured one and up to 68% (12 crystals), and no electronic permittivity under 10 was compared with a measurement."}, "notes": ["The indices and the reflectance, at normal incidence, hold well below the gap and above the vibrations, and the polarisability is by Clausius and Mossotti's relation. A single permittivity is a mean over directions, and the single index and the reflectance follow from the mean electronic permittivity. The principal indices are listed lowest first, and the birefringence is their spread.", "Tensors have x along a and y in the plane of a and b, and a Born tensor is that of the atom at its site's listed position, with a row for each direction of the field.", "The listed frequencies are harmonic, at Γ and transverse, with each degenerate set given once. Stability away from Γ wasn't calculated.", "The remaining notes are on the crystal's structure and ground state.", "Without spin–orbit coupling, the gap in r²SCAN of a compound of Pb, Bi or Po can be far wider than the real one, as it is in PbTe and Bi₂Te₃.", "With spin–orbit coupling a gap in r²SCAN is usually too narrow, so it needn't be nearer the real one than the gap without."], "structure": {"cell": {"a": 5.232, "c": 14.912}, "sites": [["Bi", "3a", 0, 0, 0], ["Rh", "3b", 0, 0, 0.5], ["F", "18f", -0.0088, 0.3009, 0.5784]], "relaxed_in": "r²SCAN", "starting_structure": "a calculated one from the Alexandria database"}, "values": {"static_permittivity": 9.47, "electronic_permittivity": 3.35, "ionic_permittivity": 6.13, "refractive_index": 1.83, "principal_refractive_indices": [1.803, 1.803, 1.881], "birefringence": 0.079, "reflectance_below_the_gap": 0.086, "electronic_polarisability_Å3_per_formula_unit": 12.3, "static_permittivity_tensor": [[9.14, 0, 0], [0, 9.14, 0], [0, 0, 10.1]], "electronic_permittivity_tensor": [[3.25, 0, 0], [0, 3.25, 0], [0, 0, 3.54]], "born_charges_e": [{"site": "Bi", "mean": 4.67, "tensor": [[4.53, -0.58, 0], [0.58, 4.53, 0], [0, 0, 4.97]]}, {"site": "Rh", "mean": 3.0, "tensor": [[2.79, 0.85, 0], [-0.85, 2.79, 0], [0, 0, 3.44]]}, {"site": "F", "mean": -1.28, "tensor": [[-0.53, -0.01, 0.03], [0.08, -1.91, -1.25], [0.08, -1.21, -1.4]]}], "infrared_active_frequencies_cm-1": [120, 122, 189, 232, 261, 270, 457, 462], "permittivity_that_each_adds": [1.88, 0.83, 0.2, 0.22, 0.59, 0.93, 0.92, 0.55], "other_optical_frequencies_cm-1": [123, 199, 248, 259, 514, 561], "highest_polar_longitudinal_frequency_cm-1": 581}, "ground_state": {"method": "r²SCAN", "program": "dft", "energy_above_hull_meV_per_atom": 53, "magnetic_order": "none"}, "notes_on_the_results": {"notes": ["Of the 6.13 that the ions add to the mean permittivity, 1.88 comes from the vibration at 120 cm⁻¹ (kinetic energy 43% Bi, 35% F and 21% Rh), 0.93 from that at 270 cm⁻¹ (90% F) and 0.92 from that at 457 cm⁻¹ (62% F and 38% Rh). The polar vibrations' mean frequency, weighted by what each adds and taken over inverse squares, is 165 cm⁻¹.", "The lowest optical vibration's kinetic energy is 43% Bi, 35% F and 21% Rh, and the highest one's 100% F.", "The structure's symmetry forbids piezoelectricity."]}, "run_times": {"this_property": ["r²SCAN DFPT Γ-point phonons, permittivity and Born charges with their ground state (8 atoms, 5×5×5 k-mesh, further k-points of its own for the field's response): 11 s on 16 vCPUs (AMD EPYC)."]}}